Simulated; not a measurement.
{"formula": "Rb2KEuCl6", "space_group": "R-3m", "property": "effective masses", "method": {"name": "r²SCAN+rVV10 without spin–orbit coupling or phonons, as the bare bands' conductivity masses, averaged over each edge's carriers at 300 K", "program": "The DFT code and BoltzTraP2 26.3.1"}, "notes": ["A carrier's mass is the harmonic mean over directions.", "The distance to the next band is the least at one k-point, among the states within 0.1 eV of the edge.", "A density-of-states mass is that of one band with both spins which would hold as many carriers.", "Spin–orbit coupling on its heavy atoms can change the masses markedly.", "Spin–orbit coupling splits a degenerate valence top, and can make the holes' density-of-states mass lighter.", "The moments are held in their order, which a real crystal may have lost at 300 K. Another order, even of nearly the same energy, can halve or double a heavy mass.", "Coordinates of k are in the reciprocal axes of the conventional cell.", "The remaining notes are on the crystal's structure and ground state.", "r²SCAN puts Eu's filled 4f levels too high, which narrows the gap of a compound of divalent Eu or closes it, and its volume can be 5% too small. It also binds trivalent Eu too weakly, by about 0.6 eV for each Eu atom beyond its usual error, in our test against measurement.", "Beside the open 4f shell of trivalent Ce, Eu or Yb, the gap in r²SCAN+rVV10 usually opens at the 4f levels, and was 4 to 8 times too narrow in our tests on five oxides.", "r²SCAN+rVV10 can choose the wrong magnetic order, or give one to a crystal that really has none."], "caution": "Some of these results are doubtful; see the notes after them.", "structure": {"cell": {"a": 7.603, "c": 21.288}, "sites": [["Rb", "6c", 0, 0, 0.2188], ["K", "3a", 0, 0, 0], ["Eu", "3b", 0, 0, 0.5], ["Cl", "18h", 0.1649, 0.8351, 0.097]], "relaxed_in": "r²SCAN+rVV10", "starting_structure": "a calculated one from the Materials Project"}, "values": {"electron_mass_mₑ": 18, "electron_masses_by_direction_mₑ": {"in the ab plane": 20, "along c": 16}, "electron_density_of_states_mass_mₑ": 5.1, "effective_density_of_conduction_states_at_300_K_per_cm3": 2.9e+20, "conduction_bottom_at": "zone-boundary point k = (0, 0, 1.5)", "distance_to_the_next_conduction_band_of_its_spin_eV": 4.61, "distance_to_the_conduction_bottom_of_the_other_spin_eV": 3.96, "hole_mass_mₑ": 4.1, "hole_masses_by_direction_mₑ": {"in the ab plane": 2.9, "along c": 17}, "hole_density_of_states_mass_mₑ": 4.1, "effective_density_of_valence_states_at_300_K_per_cm3": 2.1e+20, "valence_top_at": "Γ", "distance_to_the_next_valence_band_of_its_spin_eV": 0.0, "distance_to_the_valence_top_of_the_other_spin_eV": 0.3}, "ground_state": {"method": "r²SCAN+rVV10", "program": "dft", "energy_above_hull_meV_per_atom": 74, "magnetic_order": "ferromagnetic", "kind_of_order_is_decided_in_this_method": false}, "notes_on_the_results": {"notes": ["Two bands of one spin meet at the valence top, to within 5 meV.", "The gap of these bands, 0.47 eV, is well under HSE06's, 2.68, so their edges may be other states than the real ones, or have other shapes.", "The remaining notes are on the crystal's structure and ground state.", "The crystal's relaxation moved far from the starting structure.", "The crystal's relaxation began in space group Fm-3m with 10 atoms in the primitive cell, and didn't keep that symmetry.", "Its Eu has a moment of about 6 μB, which marks it as trivalent, or nearly so. The real trivalent ion has no moment in its ground state, since its orbital moment, which is left out here, cancels its spin. r²SCAN+rVV10 also puts its one empty majority-spin 4f level at or just above the Fermi level, which closes any real gap or makes it far too narrow.", "The magnetic order is undecided, since the lowest states are too close to rank with confidence. The spins lie 7.6 Å or more apart and hardly couple, so they would be paramagnetic at all but the lowest temperatures."], "on_the_method": {"known_error": "We have no test on magnets or on bands as narrow as its electrons' and holes', whose masses depend strongly on the functional, and whose real carriers often hop as small polarons."}}, "run_times": {"this_property": ["r²SCAN+rVV10 single point with band energies, 6 runs (10 atoms, 5×5×5 k-mesh, spin-polarised): from 9 s (bands at 28 k-points) to 93 s (bands at 320 k-points) on 16 vCPUs (Intel Xeon), summing to 3.9 min.", "BoltzTraP2, band interpolation and Boltzmann transport (10 atoms, 11 bands, 300 irreducible k-points): 4 s on 4 vCPUs (AMD EPYC).", "Together these used 62 vCPU-minutes."]}}